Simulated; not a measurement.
{"formula": "YRhO3", "space_group": "Pnma", "property": "effective masses", "method": {"name": "r²SCAN without spin–orbit coupling or phonons, as the bare bands' conductivity masses, averaged over each edge's carriers at 300 K", "program": "The DFT code and BoltzTraP2 26.3.1", "known_error": "We have no test on the edges of a gap that may lie between d levels, whose masses depend strongly on the functional."}, "notes": ["A carrier's mass is the harmonic mean over directions.", "The distance to the next band is the least at one k-point, among the states within 0.1 eV of the edge.", "Values are capped at 50 mₑ. A heavier mass is only rough, and the interpolation's noise can make it far too light.", "The remaining notes are on the crystal's structure and ground state.", "In our tests on compounds of Rh, Ir, Pd, Pt or Au with oxygen or a halogen, the gap in r²SCAN was typically 30 to 50% narrower than HSE06's, which may itself be too wide."], "caution": "Some of these results are doubtful; see the notes after them.", "values": {"electron_mass_mₑ": 2.9, "electron_masses_by_direction_mₑ": {"along a": 1.9, "along c": 2.0, "along b": "over 50"}, "electron_density_of_states_mass_mₑ": 6.3, "effective_density_of_conduction_states_at_300_K_per_cm3": 4e+20, "conduction_bottom_at": "Γ", "distance_to_the_next_conduction_band_eV": 0.0, "hole_mass_mₑ": 2.5, "hole_masses_by_direction_mₑ": {"along b": 1.7, "along a": 2.9, "along c": 3.9}, "hole_density_of_states_mass_mₑ": 2.6, "effective_density_of_valence_states_at_300_K_per_cm3": 1e+20, "valence_top_at": "Γ", "distance_to_the_next_valence_band_eV": 0.0}, "structure": {"cell": {"a": 5.751, "b": 7.586, "c": 5.227}, "sites": [["Y", "4c", 0.0836, 0.25, 0.4705], ["Rh", "4a", 0, 0, 0], ["O", "4c", 0.4489, 0.25, 0.6317], ["O", "8d", 0.1907, 0.5615, 0.6775]], "relaxed_in": "r²SCAN", "starting_structure": "a calculated one from the Materials Project"}, "ground_state": {"method": "r²SCAN", "program": "dft", "energy_above_hull_meV_per_atom": 0, "magnetic_order": "none"}, "notes_on_the_results": {"notes": ["Electrons, whose edge lies at Γ: 1.90 mₑ along a, 2.00 along c and 130 along b, with a harmonic mean of 2.90. Their density-of-states mass, with all bands and valleys, is 6.32 mₑ. At the edge's own wavevector, the next band lies 0.02 eV higher. Among the states within 0.1 eV of the edge, that vertical distance falls to zero.", "The gap of these bands, 1.20 eV, is well under HSE06's with spin–orbit coupling, 2.61, but HSE06 can overstate the gaps of such compounds, so either may be the nearer."]}, "run_times": {"this_property": ["r²SCAN single point with band energies, 2 runs (20 atoms, 54 k-points): 5 s (bands at 54 k-points) and 21 s (bands at 255 k-points) on 16 vCPUs.", "r²SCAN single point with band energies, 3 runs (20 atoms, 54 k-points): from 3 s (bands at 278 k-points) to 3 s (bands at 320 k-points) on one H100 GPU, summing to 10 s.", "BoltzTraP2, band interpolation and Boltzmann transport (20 atoms, 9 bands, 555 irreducible k-points): 6 s on 4 vCPUs (Intel Xeon).", "Together these used 7.3 vCPU-minutes and 10 s of an H100."]}}